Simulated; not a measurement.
{"formula": "Fe2Zn11", "space_group": "I-43m", "property": "magnetocrystalline anisotropy and orbital moments", "method": {"name": "r²SCAN with spin–orbit coupling, by second variation with a local stand-in for r²SCAN's exchange–correlation kernel in the spins' response", "program": "dft", "known_error": "We haven't tested its orbital moments against measurements."}, "notes": ["These values belong to the calculated collinear order, which may well not be the real one, and another order would have others.", "Orbital moments are means over a site's atoms, within atomic spheres, in second variation, and positive where parallel to the atom's spin.", "The finest k-mesh has 125 points, with 193 empty bands and a smearing of 0.1 eV.", "An element's sites are numbered as they come in the structure.", "The remaining notes are on the crystal's structure and ground state.", "r²SCAN puts the magnetic metals Cr, Fe and Co too low in energy beside many of their compounds, so one that has been made can seem unstable, most of all where that element is among its competing phases.", "r²SCAN can give a metal moments that are too large, or that the real one lacks, and can choose the wrong order."], "caution": "The crystal's structure or ground state is in some doubt; see the notes after the results.", "structure": {"cell": {"a": 8.911}, "sites": [["Fe", "8c", 0.1727, 0.1727, 0.1727], ["Zn", "8c", 0.3927, 0.3927, 0.3927], ["Zn", "12e", 0.3546, 0, 0], ["Zn", "24g", 0.1909, 0.1909, 0.456]], "relaxed_in": "r²SCAN", "starting_structure": "a guess, made by putting other elements into another crystal's structure, and relaxing or resizing it with learned potentials"}, "values": {"anisotropy_constant_MJ_per_m3": null, "spin_magnetisation_T": 0.26, "orbital_moments_μB": {"spins along a": {"Fe": 0.058}}}, "ground_state": {"method": "r²SCAN", "program": "dft", "energy_above_hull_meV_per_atom": 13, "magnetic_order": "ferromagnetic", "kind_of_order_is_decided_in_this_method": false}, "notes_on_the_results": {"notes": ["Spin–orbit coupling is added to the collinear state by second variation. In r²SCAN the spin moments within atomic spheres are Fe 2.26, Zn1 −0.03, Zn3 −0.04 μB.", "The crystal and its order are cubic, so to second order in the coupling no direction is favoured. The fourth-order constant that is left isn't calculated. In a metal it is usually some hundredths of a MJ/m³, but can be much more where an atom has a large orbital moment.", "The remaining notes are on the crystal's structure and ground state.", "The magnetic order is undecided, since the lowest states are too close to rank with confidence."]}, "run_times": {"this_property": ["r²SCAN single point with force-theorem magnetic anisotropy (26 atoms, 5×5×5 k-mesh, spin-polarised): 1.9 min on 16 vCPUs (Intel Xeon)."]}}